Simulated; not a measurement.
{"formula": "Mg3(BO3)F3", "space_group": "P6_3/m", "property": "dielectric response", "method": {"name": "r²SCAN perturbation theory, at 0 K", "program": "dft", "known_error": "In our tests against measurements, in r²SCAN, electronic permittivities of main-group and closed-shell compounds were typically 4% too high (65 crystals), and static ones under 20 were 4% off (85, mostly measured at room temperature)."}, "notes": ["The indices and the reflectance, at normal incidence, hold well below the gap and above the vibrations, and the polarisability is by Clausius and Mossotti's relation. A single permittivity is a mean over directions, and the single index and the reflectance follow from the mean electronic permittivity. The principal indices are listed lowest first, and the birefringence is their spread.", "Tensors have x along a and y in the plane of a and b, and a Born tensor is that of the atom at its site's listed position, with a row for each direction of the field.", "The listed frequencies are harmonic, at Γ and transverse, with each degenerate set given once. Stability away from Γ wasn't calculated.", "The remaining notes are on the crystal's structure and ground state.", "The gap in r²SCAN is typically 20 to 30% too narrow, by our tests."], "structure": {"cell": {"a": 8.806, "c": 3.088}, "sites": [["Mg", "6h", 0.367, 0.0299, 0.25], ["B", "2c", "1/3", "2/3", 0.25], ["O", "6h", 0.1545, 0.6042, 0.25], ["F", "6h", 0.3, 0.2101, 0.25]], "relaxed_in": "r²SCAN", "starting_structure": "a calculated one from the Materials Project"}, "values": {"static_permittivity": 5.53, "electronic_permittivity": 2.27, "ionic_permittivity": 3.26, "refractive_index": 1.51, "principal_refractive_indices": [1.492, 1.512, 1.512], "birefringence": 0.02, "reflectance_below_the_gap": 0.041, "electronic_polarisability_Å3_per_formula_unit": 7.35, "static_permittivity_tensor": [[5.64, 0, 0], [0, 5.64, 0], [0, 0, 5.31]], "electronic_permittivity_tensor": [[2.29, 0, 0], [0, 2.29, 0], [0, 0, 2.23]], "born_charges_e": [{"site": "Mg", "mean": 2.03, "tensor": [[1.74, -0.04, 0], [-0.01, 2.28, 0], [0, 0, 2.07]]}, {"site": "B", "mean": 1.96, "tensor": [[2.54, -0.05, 0], [0.05, 2.54, 0], [0, 0, 0.79]]}, {"site": "O", "mean": -1.63, "tensor": [[-2.21, -0.39, 0], [-0.44, -1.4, 0], [0, 0, -1.27]]}, {"site": "F", "mean": -1.06, "tensor": [[-1.01, 0.24, 0], [0.23, -1.1, 0], [0, 0, -1.06]]}], "infrared_active_frequencies_cm-1": [231, 264, 360, 387, 397, 472, 667, 732, 1249], "permittivity_that_each_adds": [0.48, 0.15, 0.18, 0.8, 0.87, 0.49, 0.0, 0.07, 0.21], "other_optical_frequencies_cm-1": [134, 137, 173, 175, 188, 218, 219, 235, 259, 262, 288, 292, 350, 361, 388, 400, 401, 402, 410, 455, 459, 510, 510, 512, 645, 731, 952, 957, 1354], "highest_polar_longitudinal_frequency_cm-1": 1342}, "measured": ["Measured on Mg3BO3F3 (phase not stated): refractive index 1.4858 (at 589 nm, least principal value).", "Measured on Mg3BO3F3 (phase not stated): refractive index 1.5086 (at 589 nm, middle principal value)."], "ground_state": {"method": "r²SCAN", "program": "dft", "energy_above_hull_meV_per_atom": 0, "magnetic_order": "none"}, "notes_on_the_results": {"notes": ["Of the 3.26 that the ions add to the mean permittivity, 0.87 comes from the vibration at 397 cm⁻¹ (kinetic energy 65% Mg and 20% O), 0.80 from that at 387 cm⁻¹ (55% Mg and 42% F) and 0.49 from that at 472 cm⁻¹ (69% F and 25% Mg). The lowest vibration that adds 0.1 or more is at 231 cm⁻¹ (68% F and 25% Mg), and adds 0.48. The polar vibrations' mean frequency, weighted by what each adds and taken over inverse squares, is 354 cm⁻¹.", "The lowest optical vibration's kinetic energy is 53% Mg, 24% O and 23% F, and the highest one's 71% B and 28% O.", "The structure's symmetry forbids piezoelectricity."]}, "run_times": {"this_property": ["r²SCAN DFPT Γ-point phonons, permittivity and Born charges with their ground state (20 atoms, 72 k-points, further k-points of its own for the field's response): 29 s on 16 vCPUs (AMD EPYC)."]}}